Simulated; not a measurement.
{"formula": "CeYBiO2", "space_group": "I4mm", "property": "electric field gradients and quadrupole couplings", "method": {"name": "r²SCAN", "program": "dft", "known_error": "In our tests on 74 crystals, none a known magnet or with a U, 83 quadrupole couplings lay typically 10% from the measured ones, but small ones can be far off, and in four salts with nearly degenerate d orbitals Fe's Mössbauer splittings were mostly 1.6 to 3 times too large."}, "notes": ["The gradients are for atoms at rest. Vzz is the tensor's principal value of largest size. A coupling is the size of eQVzz/h, for the isotope's tabulated quadrupole moment Q (Stone, IAEA, INDC(NDS)-0833, 2021, and for Bi arXiv:2503.19488). The gradients are calculated with harder PAW data than usual, which can change the gradients at elements other than Bi by about a tenth.", "Spin–orbit coupling is left out, which can move the gradients at and beside Ce and Bi. In our tests it moved some heavy elements' by next to nothing, and Bi's in Bi₂Se₃ by over half.", "The gradients are those of the magnetic state, whose order, uneven filling of the orbitals or slight distortion can give a site a gradient or an asymmetry that the structure's symmetry forbids. Where it makes a site's atoms differ, the largest is given. An NQR line leaves out the hyperfine field of that order, which would split it.", "The remaining notes are on the crystal's structure and ground state.", "r²SCAN leaves the 4f electron of trivalent Ce at the Fermi level, which can make an insulator a metal. A partly filled 4f shell has several states in r²SCAN, and a calculation can end in one that is up to 0.1 eV per atom above the lowest.", "Without a U, r²SCAN can turn an insulating oxide or halide with moments into a metal.", "r²SCAN can give a metal moments that are too large, or that the real one lacks, and can choose the wrong order."], "caution": "Some of these results are doubtful; see the notes after them.", "structure": {"cell": {"a": 3.956, "c": 13.376}, "sites": [["Ce", "2a", 0, 0, 0], ["Y", "2a", 0, 0, 0.3289], ["Bi", "2a", 0, 0, 0.6666], ["O", "4b", 0, 0.5, 0.4105]], "relaxed_in": "r²SCAN", "starting_structure": "a calculated one from the Alexandria database"}, "values": {"sites": {"Ce": {"Vzz_1e21_V_per_m2": null}, "Y": {"Vzz_1e21_V_per_m2": 5.76, "asymmetry": 0.0}, "Bi": {"Vzz_1e21_V_per_m2": -59.4, "asymmetry": 0.0, "Vzz_axis": "along c", "isotope": "209Bi", "quadrupole_coupling_size_MHz": 606, "highest_NQR_line_MHz": 101}, "O": {"Vzz_1e21_V_per_m2": -0.81, "asymmetry": 0.64, "isotope": "17O", "quadrupole_coupling_size_MHz": 0.499, "highest_NQR_line_MHz": 0.14}}}, "ground_state": {"method": "r²SCAN", "program": "dft", "energy_above_hull_meV_per_atom": 9, "magnetic_order": "ferromagnetic", "kind_of_order_is_decided_in_this_method": false}, "notes_on_the_results": {"notes": ["In 10²¹ V/m², Vzz comes out as +5.22 (asymmetry 0.00) at Ce. That isn't given as a value, since the f shell may be partly filled, and this calculation can't be relied on for which of its orbitals are filled.", "By Löwdin's projections, Bi's p orbital along the axis of Vzz holds 1.42 electrons, and the two across it 1.19 each on average. These counts move charge from anions to cations, so they compare only between sites with like neighbours, and to about 0.03 electron. In our tests such counts followed large changes of a gradient, but not always those of about 10%.", "At Y and O, a coarser mesh of k-points may change the gradient by up to a quarter, or by 0.04 × 10²¹ V/m² where it is small.", "The remaining notes are on the crystal's structure and ground state.", "The magnetic order is undecided, since the lowest states are too close to rank with confidence."]}, "run_times": {"this_property": ["r²SCAN single point with electric field gradients (5 atoms, 3,888 k-points, spin-polarised, 800 eV cutoff): 4.5 min on 16 vCPUs (Intel Xeon).", "r²SCAN single point with electric field gradients (5 atoms, 1,728 k-points, spin-polarised, 800 eV cutoff): 7.6 min on 4 vCPUs (Intel Xeon).", "r²SCAN single point (5 atoms, 1,024 k-points, spin-polarised): 2.2 min on 4 vCPUs (Intel Xeon).", "Together these used 1.9 vCPU-hours."]}}